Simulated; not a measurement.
{"series": "Responses to fields and strains: Hf0.5Zr0.5O2 with 2n Al on cation sites and n anion vacancies, in a cell of 32 formula units, as a (111) film at -2% strain", "what_changes": "the number n", "about": "These values are gathered from the members' own records, and the series may have further members that aren't given here. A pair of members is compared in the methods that have both. The methods disagree on it if two put it in opposite orders, each by more than any stated margin, and it's otherwise too close to tell if one is within that margin. Signs are counted likewise. A percentage is null where the mean size is within the margin. Agreement between methods doesn't show that they're right.", "quantities": [{"quantity": "the polar phase's static permittivity normal to the film", "methods_and_checks": ["DFT, for one domain at 0 K, from structures that the learned potential PET-MAD proposed. Each functional has its own relaxations. Against measurements, the static permittivity of stress-free cells in r²SCAN+rVV10 had errors of −31 to +145% (8 values) in HfO2 and its alloys and −11 to +27% (6 values) in ZrO2 and its alloys."], "members": [{"member": "n = 0 (Hf16Zr16O64)", "r²SCAN+rVV10": 23.0, "r²SCAN": 23.8, "PBEsol": 24.4, "LDA": 22.9}, {"member": "n = 1 (Hf15Zr15Al2O63)", "note": "In every method the polar cell lies 40 to 41% of the way from the pure phase to the tetragonal phase, so its piezoelectric constants can be far from an undistorted one's. The polar phase's ions don't respond linearly to fields of ±1 MV/cm in r²SCAN+rVV10, so its linear values may hold only for much smaller ones.", "r²SCAN+rVV10": 26.1, "r²SCAN": 26.6}, {"member": "n = 2 (Hf14Zr14Al4O62)", "note": "No value in r²SCAN+rVV10. It relaxed to a structure nearer to the tetragonal phase."}], "agreement": {"margin": 0.3, "all methods": {"on_each_member's_sign": {"agree": 2, "disagree": 0}, "on_each_pair's_order": {"agree": 1, "disagree": 0}}, "r²SCAN against r²SCAN+rVV10": {"on_each_member's_sign": {"agree": 2, "disagree": 0}, "on_each_pair's_order": {"agree": 1, "disagree": 0}, "mean_difference": 0.65, "mean_absolute_difference_as_percent_of_the_mean_size": 2.6, "mean_absolute_difference_in_changes_between_members_as_percent_of_their_mean_size": 9.7}}}, {"quantity": "the polar phase's e33, in C/m²", "methods_and_checks": ["DFT, for one domain at 0 K, from structures that the learned potential PET-MAD proposed. Each functional has its own relaxations. Signs are for an axis along the polarisation, as counted from the fluorite structure. This quantity wasn't checked against measurements in HfO2 or ZrO2."], "members": [{"member": "n = 0 (Hf16Zr16O64)", "r²SCAN+rVV10": -1.94, "r²SCAN": -1.72, "PBEsol": -1.85, "LDA": -2.11}, {"member": "n = 1 (Hf15Zr15Al2O63)", "note": "In every method the polar cell lies 40 to 41% of the way from the pure phase to the tetragonal phase, so its piezoelectric constants can be far from an undistorted one's. The polar phase's ions don't respond linearly to fields of ±1 MV/cm in r²SCAN+rVV10, so its linear values may hold only for much smaller ones.", "r²SCAN+rVV10": -1.1, "r²SCAN": -0.96}, {"member": "n = 2 (Hf14Zr14Al4O62)", "note": "No value in r²SCAN+rVV10. It relaxed to a structure nearer to the tetragonal phase."}], "agreement": {"margin": 0.015, "all methods": {"on_each_member's_sign": {"agree": 2, "disagree": 0}, "on_each_pair's_order": {"agree": 1, "disagree": 0}}, "r²SCAN against r²SCAN+rVV10": {"on_each_member's_sign": {"agree": 2, "disagree": 0}, "on_each_pair's_order": {"agree": 1, "disagree": 0}, "mean_difference": 0.18, "mean_absolute_difference_as_percent_of_the_mean_size": 11.8, "mean_absolute_difference_in_changes_between_members_as_percent_of_their_mean_size": 9.5}}}, {"quantity": "the polar phase's d33 with its plane clamped, in pm/V", "methods_and_checks": ["DFT, for one domain at 0 K, from structures that the learned potential PET-MAD proposed. Each functional has its own relaxations. Signs are for an axis along the polarisation, as counted from the fluorite structure. This quantity wasn't checked against measurements in HfO2 or ZrO2."], "members": [{"member": "n = 0 (Hf16Zr16O64)", "r²SCAN+rVV10": -3.1, "r²SCAN": -3.34, "PBEsol": -3.06, "LDA": -2.74}, {"member": "n = 1 (Hf15Zr15Al2O63)", "note": "In every method the polar cell lies 40 to 41% of the way from the pure phase to the tetragonal phase, so its piezoelectric constants can be far from an undistorted one's. The polar phase's ions don't respond linearly to fields of ±1 MV/cm in r²SCAN+rVV10, so its linear values may hold only for much smaller ones.", "r²SCAN+rVV10": -3.86, "r²SCAN": -6.0}, {"member": "n = 2 (Hf14Zr14Al4O62)", "note": "No value in r²SCAN+rVV10. It relaxed to a structure nearer to the tetragonal phase."}], "agreement": {"margin": 0.05, "all methods": {"on_each_member's_sign": {"agree": 2, "disagree": 0}, "on_each_pair's_order": {"agree": 1, "disagree": 0}}, "r²SCAN against r²SCAN+rVV10": {"on_each_member's_sign": {"agree": 2, "disagree": 0}, "on_each_pair's_order": {"agree": 1, "disagree": 0}, "mean_difference": -1.19, "mean_absolute_difference_as_percent_of_the_mean_size": 34.2, "mean_absolute_difference_in_changes_between_members_as_percent_of_their_mean_size": 250.0}}}, {"quantity": "the tetragonal phase's static permittivity normal to the film, with its fourfold axis at about 55° to the film's normal", "methods_and_checks": ["DFT, for one domain at 0 K, from structures that the learned potential PET-MAD proposed. Each functional has its own relaxations. Against measurements, the static permittivity of stress-free cells in r²SCAN+rVV10 had errors of −31 to +145% (8 values) in HfO2 and its alloys and −11 to +27% (6 values) in ZrO2 and its alloys."], "members": [{"member": "n = 0 (Hf16Zr16O64)", "note": "In every method the tetragonal cell has distorted with the cell's own period, and only 0% of the Hf and Zr that could have eight bonds keep them. That can halve its permittivity.", "r²SCAN+rVV10": 19.4, "r²SCAN": 19.0, "PBEsol": 19.4, "LDA": 20.4}, {"member": "n = 1 (Hf15Zr15Al2O63)", "note": "In every method the tetragonal cell has distorted with the cell's own period, and only 27 to 46% of the Hf and Zr that could have eight bonds keep them. That can halve its permittivity.", "r²SCAN+rVV10": 25.2, "r²SCAN": 23.2, "PBEsol": 24.0, "LDA": 35.9}, {"member": "n = 2 (Hf14Zr14Al4O62)", "note": "In every method the tetragonal cell has distorted with the cell's own period, and only 33% of the Hf and Zr that could have eight bonds keep them. That can halve its permittivity.", "r²SCAN+rVV10": 24.2, "PBEsol": 25.9}], "agreement": {"margin": 0.2, "all methods": {"on_each_member's_sign": {"agree": 3, "disagree": 0}, "on_each_pair's_order": {"agree": 2, "disagree": 1}}, "PBEsol against r²SCAN+rVV10": {"on_each_member's_sign": {"agree": 3, "disagree": 0}, "on_each_pair's_order": {"agree": 2, "disagree": 1}, "mean_difference": 0.167, "mean_absolute_difference_as_percent_of_the_mean_size": 4.2, "mean_absolute_difference_in_changes_between_members_as_percent_of_their_mean_size": 50.0}, "r²SCAN against r²SCAN+rVV10": {"on_each_member's_sign": {"agree": 2, "disagree": 0}, "on_each_pair's_order": {"agree": 1, "disagree": 0}, "mean_difference": -1.2, "mean_absolute_difference_as_percent_of_the_mean_size": 5.4, "mean_absolute_difference_in_changes_between_members_as_percent_of_their_mean_size": 27.6}, "LDA against r²SCAN+rVV10": {"on_each_member's_sign": {"agree": 2, "disagree": 0}, "on_each_pair's_order": {"agree": 1, "disagree": 0}, "mean_difference": 5.85, "mean_absolute_difference_as_percent_of_the_mean_size": 26.2, "mean_absolute_difference_in_changes_between_members_as_percent_of_their_mean_size": 167.2}}}, {"quantity": "the monoclinic phase's static permittivity normal to the film, with its long axis (when stress-free) at about 55° to the film's normal, its twofold axis at about 55° to the film's normal and the normal within its acute angle", "methods_and_checks": ["DFT, for one domain at 0 K, from structures that the learned potential PET-MAD proposed. Each functional has its own relaxations. Against measurements, the static permittivity of stress-free cells in r²SCAN+rVV10 had errors of −31 to +145% (8 values) in HfO2 and its alloys and −11 to +27% (6 values) in ZrO2 and its alloys."], "members": [{"member": "n = 0 (Hf16Zr16O64)", "note": "In every method the monoclinic cell lies 35 to 40% of the way from the pure phase to the tetragonal phase, so its permittivity can be far from an undistorted one's.", "r²SCAN+rVV10": 20.2, "r²SCAN": 20.4, "PBEsol": 20.9, "LDA": 20.4}, {"member": "n = 1 (Hf15Zr15Al2O63)", "note": "In every method the monoclinic cell lies 34 to 39% of the way from the pure phase to the tetragonal phase, so its permittivity can be far from an undistorted one's.", "r²SCAN+rVV10": 19.5, "r²SCAN": 19.4, "PBEsol": 20.2}, {"member": "n = 2 (Hf14Zr14Al4O62)", "note": "In every method the monoclinic cell lies 42 to 45% of the way from the pure phase to the tetragonal phase, so its permittivity can be far from an undistorted one's.", "r²SCAN+rVV10": 19.3, "PBEsol": 19.4}], "agreement": {"margin": 0.2, "all methods": {"on_each_member's_sign": {"agree": 3, "disagree": 0}, "on_each_pair's_order": {"agree": 2, "disagree": 0, "too_close_to_tell": 1}}, "PBEsol against r²SCAN+rVV10": {"on_each_member's_sign": {"agree": 3, "disagree": 0}, "on_each_pair's_order": {"agree": 2, "disagree": 0, "too_close_to_tell": 1}, "mean_difference": 0.5, "mean_absolute_difference_as_percent_of_the_mean_size": 2.5, "mean_absolute_difference_in_changes_between_members_as_percent_of_their_mean_size": 66.7}, "r²SCAN against r²SCAN+rVV10": {"on_each_member's_sign": {"agree": 2, "disagree": 0}, "on_each_pair's_order": {"agree": 1, "disagree": 0}, "mean_difference": 0.05, "mean_absolute_difference_as_percent_of_the_mean_size": 0.8, "mean_absolute_difference_in_changes_between_members_as_percent_of_their_mean_size": 42.9}}}]}